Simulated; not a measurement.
{"formula": "ZnSO4·H2O", "space_group": "C2/c", "property": "Bader charges", "method": {"name": "r²SCAN, with Bader's analysis of the density", "program": "our DFT code", "known_error": "In our tests on over 100 crystals, our DFT code's and VASP's mean charges of an element differed by 0.01 e in the median, and by about 0.3 e at most, in perchlorates, where our DFT code's match a calculation with all the electrons."}, "notes": ["Sites are numbered by element in the order of the structure's list, and are given only where an element's atoms differ by 0.05 e or more.", "A Bader charge is not an oxidation state: in a salt it's usually smaller, and in an alloy it also counts how the atoms share the space.", "Our own script averages the atoms' charges, and gives any maximum of the density on a bond between two like atoms of a non-metal or metalloid to those atoms.", "The remaining notes are on the crystal's structure and ground state.", "The gap in r²SCAN is typically 20 to 30% too narrow, by our tests."], "structure": {"cell": {"a": 6.822, "b": 7.713, "c": 7.497, "beta": 116.1}, "sites": [["Zn", "4c", 0.25, 0.25, 0], ["H", "8f", 0.0878, 0.0415, 0.7056], ["S", "4e", 0, 0.4103, 0.25], ["O", "4e", 0, 0.8837, 0.25], ["O", "8f", 0.0179, 0.3016, 0.0968], ["O", "8f", 0.1975, 0.4771, 0.8408]], "relaxed_in": "r²SCAN", "starting_structure": "a measured one from the Crystallography Open Database"}, "values": {"mean_charges_e": {"Zn": 1.48, "H": 0.66, "S": 4.1, "O": -1.38}, "charges_of_unlike_sites_e": {"O1": -1.25, "O2": -1.41, "O3": -1.41}, "mean_basin_volumes_Å3": {"Zn": 8.7, "H": 1.6, "S": 3.4, "O": 14.7}}, "ground_state": {"method": "r²SCAN", "program": "our DFT code", "energy_above_hull_meV_per_atom": 0, "magnetic_order": "none"}, "run_times": {"this_property": ["Our DFT code, r²SCAN single point with Bader charges (18 atoms, 243 k-points): 12 s on 16 vCPUs (AMD EPYC)."]}}